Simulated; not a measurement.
{"material": "amorphous SiO₂/largely crystalline HfO₂ with an oxide layer of 50% Cs and 50% Tl", "family": "dipole layers between amorphous silica and largely crystalline hafnia", "design": {"dopant": "Tl", "codopant": "Cs", "share": 50}, "added_cations_1e14_per_cm2": {"Cs": 3.63, "Tl": 3.63}, "method": "Learned potentials made this structure. NEP89 quenched the two films, and PET-MAD relaxed them, and then, with every mass set to 25 u, melted the middle of the stack at 5000 K, held it at 3200 K for 4.5 ps, cooled it to 1400 K in 9 ps and then to 100 K, and relaxed it. r²SCAN at 500 eV (PAW, Γ point, dipole correction) then relaxed it for up to 12 steps, towards 0.12 eV/Å. Atoms tagged 0 stayed where the potentials put them, and those tagged 2 moved as one body. The undoped stacks' and crystalline oxides' values were calculated beforehand in the DFT code, with the same PAW files. A threshold shift is the vacuum step of a blank, which is the same stack with a layer of HfO₂, less this stack's.", "check_against_measurements": "This method missed its check: for six elements, differences between mean shifts were 0.32 V off, where 0.25 was allowed and predicting no change gives 0.44. That supports a large change's direction, and not its size. The other quantities are unchecked. No measured shift was compared for Cs. No measured shift was compared for Tl.", "limits": "There is no silicon channel, gate metal or fixed charge, and the layer was put at the interface by hand. The potentials have no explicit long-range electrostatics. PET-MAD's energies favour large dipoles more than r²SCAN's do, so it probably exaggerates differences between layers. The slab's free faces can set its gap. The melt's height is fixed by an assumed volume for each oxide, which the added thickness mostly repeats.", "note": "This is one small glass. Its step scatters from glass to glass by 0.6 to 1.2 V, depending on the layer, so only the mean of many is a prediction. A state's shares are as the DFT code divides it among the atoms, and another division would give other shares.", "zero_of_the_shifts": "The blank only adds HfO₂ to HfO₂, which should shift nothing, yet its vacuum step lies 0.26 ± 0.05 V from that of the stack with no layer, for an unknown cause. So the zero of these shifts is unsure by about that much, and those from the blank were mostly more negative than the measured ones.", "threshold_shift_of_all_cells_V": {"mean": -1.722, "standard_error": 0.103, "cells": 122, "mean_from_the_stack_with_no_layer": -1.457}, "r2SCAN": {"vacuum_step_hafnia_less_silica_eV": 0.104, "slab_gap_eV": 3.306, "highest_filled_state_shares": {"O": 0.61, "Si": 0.01, "Hf": 0.04, "Cs": 0.01, "Tl": 0.33}, "lowest_empty_state_shares": {"O": 0.49, "Si": 0.16, "Hf": 0.02, "Cs": 0.02, "Tl": 0.31}, "threshold_shift_V": -1.629, "largest_force_left_eV_per_angstrom": 0.055, "dopants": {"Cs": {"effective_coordination_number": 6.04, "oxygen_bond_angstrom": 3.179, "share_of_its_oxygens_on_Si": 0.62, "share_of_its_oxygens_on_Hf": 0.46}, "Tl": {"effective_coordination_number": 3.63, "oxygen_bond_angstrom": 2.61, "share_of_its_oxygens_on_Si": 0.54, "share_of_its_oxygens_on_Hf": 0.62}}, "Si_O_Si_bridges": 45, "oxygens_on_one_Si": 6, "O_O_bonds": 0}, "structure_from_the_learned_potentials": {"cell_angstrom": [10.5, 10.5, 30.0], "elements": "O Si Si O O O Si O O O O Si O Si Si O Si Si O O O Si Si O O O O O O O O O Si O O O Si Si O O O Si O O O O Si O Si O Si O O O O Si O O Si Si O O Si Si O O Si O Si O O O Hf O O Hf O O Hf O O O Hf Hf Hf O O Hf O O Hf O O Hf O O O Hf O O O O O O Hf Hf O O O O O O O O O O O Hf Hf O O O O O O Hf Hf O O Hf O O Hf Hf Hf O O O O Hf O Hf Hf Hf O O Cs Cs Tl O Cs Tl Tl Cs Tl O", "tags": "110111100111101011111011101101111001010000000011000001100111110010010000122122112221122122111222111111122111211212221221112122122211222221111221111111111111", "positions_angstrom": [[3.471, 2.745, 11.789], [1.444, 7.786, 9.41], [0.545, 3.571, 8.968], [0.9, 1.744, 12.088], [10.348, 4.412, 10.169], [9.743, 10.416, 10.999], [4.756, 2.218, 12.784], [4.433, 6.752, 5.381], [5.133, 9.379, 5.877], [1.525, 7.188, 13.119], [4.858, 5.498, 9.621], [9.862, 5.925, 10.497], [8.859, 9.702, 15.736], [8.955, 9.348, 7.017], [3.956, 10.136, 11.606], [5.259, 4.156, 5.437], [0.207, 6.22, 13.543], [9.654, 0.581, 15.33], [0.726, 4.759, 13.877], [4.932, 9.524, 10.459], [8.269, 1.776, 10.194], [8.358, 6.497, 8.271], [1.746, 8.568, 12.351], [6.276, 2.668, 12.205], [2.804, 0.476, 10.828], [4.256, 7.725, 7.818], [8.418, 6.334, 9.906], [9.894, 6.249, 12.048], [6.817, 6.023, 8.195], [4.74, 0.572, 12.663], [9.413, 0.796, 13.607], [0.702, 0.52, 15.657], [5.864, 10.492, 9.554], [9.848, 2.943, 7.993], [9.446, 10.3, 8.231], [3.338, 8.913, 12.476], [4.066, 5.213, 5.815], [2.197, 1.96, 11.111], [5.896, 3.523, 7.847], [5.955, 1.586, 5.922], [10.474, 4.151, 5.704], [6.244, 3.152, 6.301], [1.408, 8.662, 8.054], [2.59, 8.597, 5.814], [10.284, 9.016, 6.092], [8.441, 7.936, 7.591], [6.856, 2.486, 10.678], [1.598, 2.58, 9.72], [6.064, 0.06, 6.535], [7.864, 3.404, 6.115], [1.165, 8.214, 6.521], [2.559, 4.74, 5.367], [1.379, 4.453, 7.87], [5.708, 1.504, 10.101], [0.832, 9.724, 12.97], [1.242, 4.994, 6.319], [0.971, 6.608, 6.35], [2.637, 6.699, 9.536], [10.448, 0.456, 12.407], [8.784, 0.255, 9.725], [7.376, 9.912, 9.74], [6.929, 3.993, 10.107], [9.262, 3.897, 6.779], [3.867, 6.323, 8.608], [1.447, 8.613, 10.764], [5.434, 0.229, 8.035], [4.122, 8.143, 6.22], [0.148, 6.868, 9.428], [6.134, 4.733, 8.908], [9.126, 5.378, 7.421], [7.634, 10.082, 6.378], [3.843, 5.244, 7.414], [9.038, 7.363, 20.1], [5.623, 7.742, 22.816], [5.622, 10.466, 22.623], [7.497, 9.068, 17.236], [9.122, 7.742, 22.815], [7.374, 5.256, 24.577], [2.448, 7.61, 19.792], [3.997, 1.278, 21.059], [9.125, 10.465, 22.623], [0.372, 2.815, 24.628], [9.122, 3.963, 24.204], [4.969, 6.852, 17.256], [5.597, 2.328, 20.433], [3.871, 5.257, 24.578], [9.12, 2.492, 22.815], [9.032, 3.877, 20.594], [3.872, 8.065, 24.63], [7.372, 2.814, 24.633], [8.934, 0.388, 20.37], [0.378, 3.686, 21.14], [4.391, 5.53, 15.956], [9.124, 9.212, 24.206], [0.373, 8.064, 24.629], [0.373, 0.007, 24.58], [6.42, 7.756, 16.167], [2.199, 3.907, 20.478], [9.755, 6.925, 14.596], [6.962, 3.867, 20.811], [8.873, 2.364, 19.292], [7.11, 6.796, 20.976], [5.841, 5.575, 18.459], [0.371, 5.257, 24.578], [2.123, 3.962, 24.204], [7.688, 1.665, 17.625], [1.457, 9.351, 19.366], [3.776, 9.255, 20.464], [7.372, 0.005, 24.58], [0.306, 0.872, 21.01], [8.552, 0.034, 18.431], [9.124, 5.216, 22.62], [4.299, 3.92, 20.6], [2.123, 10.465, 22.623], [5.623, 5.216, 22.622], [5.623, 2.491, 22.817], [7.248, 1.231, 21.045], [5.623, 3.963, 24.204], [7.372, 6.627, 23.104], [4.278, 6.856, 20.875], [8.929, 7.83, 18.17], [7.933, 9.123, 20.608], [2.123, 2.491, 22.815], [2.142, 5.541, 19.465], [3.872, 2.815, 24.63], [3.872, 1.376, 23.106], [5.687, 5.388, 20.387], [7.373, 8.064, 24.632], [2.122, 5.216, 22.621], [2.123, 9.212, 24.205], [2.19, 2.176, 19.419], [6.009, 8.489, 18.746], [0.372, 6.626, 23.103], [5.623, 9.213, 24.206], [0.371, 1.376, 23.105], [2.122, 7.743, 22.813], [3.872, 0.006, 24.581], [6.553, 0.274, 16.811], [9.024, 5.442, 19.494], [2.2, 0.369, 20.393], [0.374, 7.218, 20.878], [7.372, 1.377, 23.106], [3.872, 6.627, 23.104], [5.7, 8.649, 20.656], [3.302, 7.634, 18.016], [8.896, 1.902, 15.981], [3.655, 0.252, 16.471], [1.76, 3.693, 16.442], [9.033, 3.58, 13.807], [5.968, 2.264, 18.542], [3.966, 5.585, 13.009], [0.653, 8.505, 16.391], [5.892, 3.815, 15.946], [7.61, 8.425, 13.339], [8.795, 5.751, 16.807], [4.527, 2.765, 14.233]]}, "structure_after_r2SCAN": {"cell_angstrom": [10.5, 10.5, 30.0], "elements": "O Si Si O O O Si O O O O Si O Si Si O Si Si O O O Si Si O O O O O O O O O Si O O O Si Si O O O Si O O O O Si O Si O Si O O O O Si O O Si Si O O Si Si O O Si O Si O O O Hf O O Hf O O Hf O O O Hf Hf Hf O O Hf O O Hf O O Hf O O O Hf O O O O O O Hf Hf O O O O O O O O O O O Hf Hf O O O O O O Hf Hf O O Hf O O Hf Hf Hf O O O O Hf O Hf Hf Hf O O Cs Cs Tl O Cs Tl Tl Cs Tl O", "tags": "110111100111101011111011101101111001010000000011000001100111110010010000122122112221122122111222111111122111211212221221112122122211222221111221111111111111", "positions_angstrom": [[3.546, 2.788, 11.65], [1.439, 7.777, 9.399], [0.545, 3.571, 8.968], [1.016, 1.787, 11.994], [10.366, 4.417, 10.172], [9.836, 10.469, 10.907], [4.758, 2.282, 12.735], [4.433, 6.752, 5.381], [5.133, 9.379, 5.877], [1.576, 7.238, 13.119], [4.86, 5.498, 9.613], [9.888, 5.942, 10.465], [9.017, 9.952, 15.492], [8.955, 9.348, 7.017], [3.984, 10.173, 11.577], [5.259, 4.156, 5.437], [0.241, 6.284, 13.487], [9.8, 0.826, 15.105], [0.715, 4.796, 13.744], [4.993, 9.535, 10.472], [8.294, 1.804, 10.172], [8.358, 6.497, 8.271], [1.762, 8.606, 12.332], [6.296, 2.686, 12.186], [2.871, 0.487, 10.72], [4.256, 7.725, 7.818], [8.432, 6.337, 9.899], [9.971, 6.37, 11.977], [6.817, 6.023, 8.195], [4.722, 0.635, 12.637], [9.465, 0.984, 13.411], [0.848, 0.796, 15.412], [5.896, 10.509, 9.553], [9.848, 2.943, 7.993], [9.446, 10.3, 8.231], [3.35, 8.956, 12.429], [4.066, 5.213, 5.815], [2.285, 1.979, 11.002], [5.896, 3.523, 7.847], [5.955, 1.586, 5.922], [10.474, 4.151, 5.704], [6.244, 3.152, 6.301], [1.408, 8.662, 8.054], [2.59, 8.597, 5.814], [10.284, 9.016, 6.092], [8.441, 7.936, 7.591], [6.883, 2.505, 10.672], [1.638, 2.576, 9.63], [6.064, 0.06, 6.535], [7.864, 3.404, 6.115], [1.165, 8.214, 6.521], [2.559, 4.74, 5.367], [1.379, 4.453, 7.87], [5.747, 1.526, 10.074], [0.84, 9.777, 12.91], [1.242, 4.994, 6.319], [0.971, 6.608, 6.35], [2.638, 6.696, 9.53], [10.531, 0.537, 12.299], [8.81, 0.291, 9.704], [7.409, 9.942, 9.731], [6.953, 4.008, 10.089], [9.262, 3.897, 6.779], [3.867, 6.323, 8.608], [1.436, 8.601, 10.747], [5.434, 0.229, 8.035], [4.122, 8.143, 6.22], [0.153, 6.845, 9.345], [6.134, 4.733, 8.908], [9.126, 5.378, 7.421], [7.634, 10.082, 6.378], [3.843, 5.244, 7.414], [9.274, 7.746, 19.801], [5.879, 8.131, 22.476], [5.878, 10.855, 22.283], [7.66, 9.402, 17.002], [9.379, 8.131, 22.475], [7.631, 5.645, 24.238], [2.683, 8.002, 19.476], [4.247, 1.672, 20.717], [9.381, 10.854, 22.283], [0.628, 3.204, 24.288], [9.379, 4.352, 23.864], [5.153, 7.184, 16.921], [5.842, 2.729, 20.124], [4.128, 5.646, 24.238], [9.377, 2.88, 22.475], [9.286, 4.239, 20.311], [4.128, 8.454, 24.29], [7.628, 3.203, 24.293], [9.187, 0.772, 20.042], [0.637, 4.063, 20.845], [4.57, 5.863, 15.631], [9.38, 9.601, 23.866], [0.63, 8.453, 24.289], [0.63, 0.396, 24.24], [6.589, 8.122, 15.87], [2.452, 4.296, 20.164], [9.793, 7.006, 14.522], [7.207, 4.271, 20.477], [9.118, 2.741, 18.977], [7.35, 7.186, 20.645], [6.074, 5.927, 18.109], [0.628, 5.646, 24.238], [2.38, 4.351, 23.864], [7.887, 2.022, 17.35], [1.732, 9.766, 18.969], [4.01, 9.645, 20.159], [7.629, 0.394, 24.24], [0.56, 1.256, 20.672], [8.778, 0.392, 18.118], [9.381, 5.605, 22.28], [4.549, 4.321, 20.277], [2.38, 10.854, 22.283], [5.88, 5.605, 22.282], [5.88, 2.88, 22.477], [7.502, 1.627, 20.705], [5.88, 4.352, 23.865], [7.628, 7.016, 22.764], [4.527, 7.253, 20.547], [9.134, 8.17, 17.874], [8.171, 9.51, 20.287], [2.38, 2.88, 22.475], [2.379, 5.932, 19.166], [4.129, 3.204, 24.291], [4.129, 1.765, 22.766], [5.933, 5.782, 20.049], [7.63, 8.453, 24.292], [2.378, 5.605, 22.281], [2.379, 9.601, 23.865], [2.436, 2.571, 19.084], [6.202, 8.831, 18.462], [0.628, 7.015, 22.764], [5.88, 9.602, 23.866], [0.628, 1.765, 22.765], [2.379, 8.132, 22.473], [4.129, 0.395, 24.241], [6.747, 0.622, 16.569], [9.293, 5.814, 19.231], [2.443, 0.762, 20.05], [0.636, 7.667, 20.522], [7.628, 1.766, 22.766], [4.128, 7.016, 22.764], [5.922, 9.048, 20.375], [3.517, 8.008, 17.689], [9.07, 2.195, 15.69], [3.847, 0.489, 16.411], [1.809, 3.744, 16.231], [8.979, 3.726, 13.618], [6.175, 2.666, 18.228], [3.994, 5.661, 12.832], [0.813, 8.787, 16.26], [5.982, 4.075, 15.703], [7.721, 8.551, 13.197], [8.817, 5.96, 16.666], [4.469, 2.884, 14.147]]}, "run_times": ["melt and quench of 2 cells with the learned potential PET-MAD, 64 runs (156 atoms): 1,880 to 4,487 s each on 4 vCPUs (AMD EPYC, Intel Xeon).", "r²SCAN relaxation, 124 runs (156 atoms): 123 to 1,184 s each on 16 vCPUs (AMD EPYC, Intel Xeon).", "HSE06 single point, 4 runs (156 atoms): 455 to 1,571 s each on 16 vCPUs (AMD EPYC, Intel Xeon)."]}